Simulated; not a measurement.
{"formula": "Ba2MgAu3Bi4", "space_group": "P-4m2", "property": "relaxed structure and formation energy", "method": {"name": "r²SCAN+rVV10", "program": "dft"}, "notes": ["A learned potential took the relaxation's first steps, and DFT finished it. No distortion of lower symmetry was looked for, except any that an order of spins or orbitals brings, so the crystal may be unstable against one.", "The values with spin–orbit coupling rest on a further run, with no atom moved. All the others leave it out. In our tests on four compounds of Pb, formation energies lay 0.12 eV per atom below measured enthalpies on average without the coupling, and 0.03 below with it.", "The hull is built from a list of measured and predicted phases of these elements, in the same method. Most of those were relaxed by a learned potential and then loosely by DFT, which in a few left the potential's cell as it was.", "In our tests the cohesive energies of 22 transition metals missed by 0.4 eV per atom on average, and a compound carries its elements' errors in proportion.", "Without spin–orbit coupling, which lowers free atoms of Tl, Pb, Bi and Po, the cohesive energy is too high.", "The states at the Fermi level are averaged over about 0.1 eV.", "A label such as Au1 counts that element's sites, in the structure's order.", "The formation energy is relative to bcc Ba, hcp Mg, fcc Au and rhombohedral Bi.", "Our list of phases has no other structure of this formula, so none was compared."], "structure": {"cell": {"a": 4.902, "c": 12.063}, "sites": [["Ba", "2g", 0, 0.5, 0.2538], ["Mg", "1a", 0, 0, 0], ["Au", "1b", 0.5, 0.5, 0], ["Au", "2g", 0, 0.5, 0.6341], ["Bi", "1c", 0.5, 0.5, 0.5], ["Bi", "1d", 0, 0, 0.5], ["Bi", "2g", 0, 0.5, 0.8648]], "relaxed_in": "r²SCAN+rVV10", "before_relaxation": {"source": "a calculated one from the Alexandria database", "space_group": "P-4m2", "cell": {"a": 4.969, "c": 12.319}, "sites": [["Ba", "2g", 0, 0.5, 0.2532], ["Mg", "1a", 0, 0, 0], ["Au", "1b", 0.5, 0.5, 0], ["Au", "2g", 0, 0.5, 0.6354], ["Bi", "1c", 0.5, 0.5, 0.5], ["Bi", "1d", 0, 0, 0.5], ["Bi", "2g", 0, 0.5, 0.8648]]}}, "values": {"formation_energy_eV_per_atom": -0.599, "energy_above_hull_meV_per_atom": 69, "cohesive_energy_eV_per_atom": 3.39, "band_gap_eV": 0.0, "states_at_fermi_level_per_eV_per_atom": 0.15, "unenhanced_sommerfeld_coefficient_mJ_per_K2_per_mol_of_atoms": 0.35, "density_g_per_cm3": 9.89, "volume_Å3_per_atom": 28.99, "magnetic_order": "none", "formation_energy_with_spin_orbit_eV_per_atom": -0.57, "band_gap_with_spin_orbit_eV": 0.0, "states_at_fermi_level_with_spin_orbit_per_eV_per_atom": 0.19, "dimensions_of_bonding": 3, "is_polar": false, "nearest_neighbours_Å": {"Au–Bi": 2.78, "Mg–Bi": 2.94, "Ba–Au": 3.72}, "neighbours": {"Ba": "6 Au (4 at 3.72 and 2 at 3.92 Å), 8 Bi (4 at 3.75 and 4 at 3.85 Å) and 2 Mg at 3.92 Å", "Mg": "4 Bi at 2.94 Å, 4 Au at 3.47 Å and 4 Ba at 3.92 Å", "Au1": "4 Bi at 2.94 Å, 4 Mg at 3.47 Å and 4 Ba at 3.92 Å", "Au2": "5 Bi (1 at 2.78 and 4 at 2.94 Å) and 4 Ba at 3.72 Å", "Bi1 and Bi2": "4 Au at 2.94 Å, 4 Bi at 3.47 Å and 4 Ba at 3.85 Å [distorted cuboctahedron]", "Bi3": "3 Au (1 at 2.78 and 2 at 2.94 Å), 2 Mg at 2.94 Å and 4 Ba at 3.75 Å"}, "lowest_mixture_of_other_formulas": [{"formula": "BaAuBi", "space_group": "P6_3/mmc", "share_of_atoms": 0.6, "formation_energy_eV_per_atom": -0.918}, {"formula": "MgAu", "space_group": "Pm-3m", "share_of_atoms": 0.2, "formation_energy_eV_per_atom": -0.585, "structure_is_from": "the Materials Project"}, {"formula": "Bi", "share_of_atoms": 0.2}], "energy_above_that_mixture_meV_per_atom": 69}, "notes_on_the_results": {"notes": ["No lower state came from starting with parallel spins."], "on_the_method": {"known_error": "On compounds with a large volume per atom in our tests, it missed measured formation enthalpies by 0.06 eV per atom and volumes by 1.7% on average. Its competing phases and elements may have used any of our builds. Put on one zero, their energies agreed within 0.13 meV per atom in nine of ten, but about one magnetic run in fifty ended in another state."}}, "run_times": {"relaxation_and_ground_state": ["The learned potential PET-MAD, first guess at the structure, which DFT may not use (10 atoms): 15 s on 4 vCPUs (AMD EPYC).", "r²SCAN+rVV10 single point, 5 runs (10 atoms): from 13 s (100 k-points, light settings) to 28 s (294 k-points) on 4 vCPUs (AMD EPYC), summing to 99 s.", "r²SCAN+rVV10 relaxation (10 atoms, 128 k-points, 5 steps): 14 s on 16 vCPUs (AMD EPYC).", "r²SCAN+rVV10 single point with band energies (10 atoms, 144 k-points, bands at 102 k-points): 20 s on 16 vCPUs (AMD EPYC).", "r²SCAN+rVV10 single point with density of states (10 atoms, 72 k-points, 576-point k-mesh for the density of states): 14 s on 16 vCPUs (AMD EPYC).", "r²SCAN+rVV10+SOC single point with density of states (10 atoms, 72 k-points, 576-point k-mesh for the density of states): 43 s on 16 vCPUs (AMD EPYC).", "Together these used 32 vCPU-minutes."]}}